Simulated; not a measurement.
{"formula": "DyFeO3", "space_group": "Pnma", "property": "Bader charges", "method": {"name": "r²SCAN+U (U = 2.5 eV on Fe), with Bader's analysis of the density", "program": "our DFT code", "known_error": "In our tests on ten compounds of lanthanides with 4f in the core, our DFT code's charge on the lanthanide was 0.03 to 0.08 e higher than VASP's, and no other element's differed by more."}, "notes": ["A Bader charge is not an oxidation state: in a salt it's usually smaller, and in an alloy it also counts how the atoms share the space.", "Our own script averages the atoms' charges, and gives any maximum of the density on a bond between two like atoms of a non-metal or metalloid to those atoms.", "The remaining notes are on the crystal's structure and ground state.", "Dy is calculated as trivalent, with its 4f electrons held in the core, so their moment and levels are left out. Its PAW file is pslibrary's, regenerated with an added f projector that was set by agreement with VASP.", "In our tests on oxides, the gap in r²SCAN with a U missed measured ones by 0.5 eV on average, and was about as often too wide as too narrow.", "r²SCAN+U can choose the wrong magnetic order, or give one to a crystal that really has none."], "values": {"mean_charges_e": {"Dy": 2.2, "Fe": 1.89, "O": -1.36}, "mean_basin_volumes_Å3": {"Dy": 12.9, "Fe": 7.3, "O": 12.0}}, "structure": {"cell": {"a": 5.599, "b": 7.617, "c": 5.272}, "sites": [["Dy", "4c", 0.0696, 0.25, 0.4803], ["Fe", "4a", 0, 0, 0], ["O", "4c", 0.4597, 0.25, 0.6132], ["O", "8d", 0.1956, 0.5581, 0.6928]], "relaxed_in": "r²SCAN+U (U = 2.5 eV on Fe)", "starting_structure": "a measured one from the Crystallography Open Database"}, "ground_state": {"method": "r²SCAN+U", "program": "our DFT code", "energy_above_hull_meV_per_atom": 0, "magnetic_order_without_4f_moments": "antiferromagnetic"}, "run_times": {"this_property": ["Our DFT code, r²SCAN+U single point with Bader charges (20 atoms, 180 k-points, spin-polarised): 38 s on 16 vCPUs (AMD EPYC)."]}}